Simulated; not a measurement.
{"formula": "NaAg3Br4", "space_group": "I-42m", "property": "effective masses", "method": {"name": "r²SCAN+rVV10 without spin–orbit coupling or phonons, as the bare bands' conductivity masses, averaged over each edge's carriers at 300 K", "program": "The DFT code and BoltzTraP2 26.3.1", "known_error": "In our tests against HSE06 with spin–orbit coupling, r²SCAN's mean masses were 8% off for the electrons of 12 semiconductors and 13% off for the holes of nine, which were mostly too light."}, "notes": ["A carrier's mass is the harmonic mean over directions.", "The distance to the next band is the least at one k-point, among the states within 0.1 eV of the edge.", "The remaining notes are on the crystal's structure and ground state.", "r²SCAN+rVV10 puts Cu's and Ag's filled d levels too high, so such a compound's gap is typically 1 to 2 eV too narrow, and can close."], "values": {"electron_mass_mₑ": 0.31, "electron_density_of_states_mass_mₑ": 0.3, "effective_density_of_conduction_states_at_300_K_per_cm3": 4.1e+18, "conduction_bottom_at": "Γ", "distance_to_the_next_conduction_band_eV": 2.64, "hole_mass_mₑ": 1.6, "hole_masses_by_direction_mₑ": {"in the ab plane": 1.5, "along c": 1.6}, "hole_density_of_states_mass_mₑ": 2.5, "effective_density_of_valence_states_at_300_K_per_cm3": 9.7e+19, "valence_top_at": "Γ", "distance_to_the_next_valence_band_eV": 0.0}, "structure": {"cell": {"a": 6.29, "c": 12.408}, "sites": [["Na", "2a", 0, 0, 0], ["Ag", "2b", 0, 0, 0.5], ["Ag", "4d", 0, 0.5, 0.25], ["Br", "8i", 0.2427, 0.2427, 0.3714]], "relaxed_in": "r²SCAN+rVV10", "starting_structure": "a calculated one from the Alexandria database"}, "ground_state": {"method": "r²SCAN+rVV10", "program": "dft", "energy_above_hull_meV_per_atom": 94, "magnetic_order": "none"}, "run_times": {"this_property": ["r²SCAN+rVV10 single point with band energies, 2 runs (8 atoms, 36 k-points): 16 s (bands at 27 k-points) and 16 s (bands at 47 k-points) on 4 vCPUs (Intel Xeon).", "r²SCAN+rVV10 single point with band energies, 4 runs (8 atoms, 36 k-points): from 11 s (bands at 177 k-points) to 17 s (bands at 320 k-points) on 16 vCPUs (Intel Xeon), summing to 58 s.", "BoltzTraP2, band interpolation and Boltzmann transport (8 atoms, 4 bands, 353 irreducible k-points): 8 s on 4 vCPUs (Intel Xeon).", "Together these used 18 vCPU-minutes."]}}